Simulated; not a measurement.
{"formula": "K3B6O10Br", "space_group": "R3m", "property": "the gap in a hybrid made for molecules, with unscreened exchange at long range", "method": {"name": "a long-range corrected hybrid, starting from the crystal as relaxed in r²SCAN", "program": "dft", "settings": {"hybrid": "CAM-B3LYP"}, "run_in": "CAM-B3LYP", "as_run": ["The DFT code calculated the crystal as relaxed in r²SCAN, with no atom moved, in CAM-B3LYP, which has 19% exact exchange at short range and 65% at long range, with parameters fitted to molecules."], "in_general": "CAM-B3LYP (Yanai et al., 2004) and LC-ωPBE (Vydrov and Scuseria, 2006) lack a crystal's screening. Spin–orbit coupling and zero-point motion are left out. Allowing for those, in our tests CAM-B3LYP's gaps were 1 to 3 eV too wide in semiconductors and main-group oxides, and LC-ωPBE's 4 to 5, reaching 5 and 7 with partly filled d shells. CAM-B3LYP was within about 1 eV in alkali halides and alkaline-earth fluorides. The DFT code gives the levels and the moments. Our own scripts find the band edges, taking levels between the k-mesh's points from a like hybrid of shorter range."}, "notes": ["The DFT code calculated the crystal as relaxed in r²SCAN, with no atom moved, in CAM-B3LYP, which has 19% exact exchange at short range and 65% at long range, with parameters fitted to molecules."], "structure": {"cell": {"a": 10.114, "c": 8.859}, "sites": [["K", "9b", 0.1527, 0.8473, 0], ["B", "9b", 0.1501, 0.8499, 0.5538], ["B", "9b", 0.2461, 0.7539, 0.3359], ["O", "3a", 0, 0, 0.6624], ["O", "9b", 0.2222, 0.7778, 0.4928], ["O", "18c", 0.1002, 0.4328, 0.2572], ["Br", "3a", 0, 0, 0.2205]], "relaxed_in": "r²SCAN", "starting_structure": "a measured one from the Crystallography Open Database"}, "values": {"band_gap_by_CAM-B3LYP_in_eV": 9.58}, "notes_on_the_results": {"notes": ["Band gap (CAM-B3LYP): 9.58 eV, direct, at Γ. r²SCAN's own gap is 5.93 eV, and direct."]}, "run_times": {"this_calculation": ["CAM-B3LYP single point (20 atoms, 3×3×3 k-mesh): 17 s on 16 vCPUs (AMD EPYC).", "The DFT code, double-range-separated hybrid single point with band energies (20 atoms, 3×3×3 k-mesh, bands at 3 k-points): 60 s on 16 vCPUs (Intel Xeon).", "Together these used 21 vCPU-minutes."]}}